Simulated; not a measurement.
{"series": "Capture at the (+4/+3) level of interstitials in α-Al₂O₃", "what_changes": "the atom that is put in", "about": "These values are gathered from the members' own records, and the series may have further members that aren't given here. A pair of members is compared in the methods that have both. The methods disagree on it if two put it in opposite orders, each by more than any stated margin, and it's otherwise too close to tell if one is within that margin. Signs are counted likewise. A percentage is null where the mean size is within the margin. Agreement between methods doesn't show that they're right.", "quantities": [{"quantity": "the level above the valence band, in eV", "methods_and_checks": ["DFT, in supercells of 120 to 224 sites, with the screened hybrid HSE06, r²SCAN with 1/ε∞ of exact exchange (DD-r²SCAN), the middle-range hybrid HISS and plain r²SCAN. Each has its own band edges and its own curves, along the line between the two charges' minima. A small v is a vacancy. HSE06's levels passed their lab check, missing 55 measured ones, mostly in Si, Ge and GaN, by 0.13 eV on average (10% of the gap), while HISS's and r²SCAN's failed it. HSE06's differences within a host missed by 0.14 eV, nearly their own mean size, its only three in oxides were about 0.4 eV too shallow, and no gate oxide or silicon nitride was checked."], "members": [{"member": "Fe_i", "note": "Its own record has further notes. It's outside the gap in r²SCAN.", "HSE06": 0.18, "DD-r²SCAN": 0.93, "HISS": 0.4, "r²SCAN": -0.18}, {"member": "Mo_i", "note": "Its own record has further notes. The search for starts, in HSE06 or r²SCAN, met a state well under its own lowest Mo_i(+4), at this charge or another, in which the host had rearranged further or another defect had formed. That state wasn't taken as a start. The search for starts, in HSE06 or r²SCAN, met a state well under its own lowest Mo_i(+3), at this charge or another, in which the host had rearranged further or another defect had formed. That state wasn't taken as a start.", "HSE06": 1.45, "DD-r²SCAN": 2.26, "HISS": 1.92, "r²SCAN": 0.74}, {"member": "Ta_i", "note": "Its own record has further notes. The search for starts, in HSE06 or r²SCAN, met a state well under its own lowest Ta_i(+4), at this charge or another, in which the host had rearranged further or another defect had formed. That state wasn't taken as a start.", "HSE06": 3.65, "DD-r²SCAN": 4.82, "HISS": 4.36, "r²SCAN": 2.85}, {"member": "Pt_i", "note": "Its own record has further notes. The search for starts, in HSE06 or r²SCAN, met a state well under its own lowest Pt_i(+4), at this charge or another, in which the host had rearranged further or another defect had formed. That state wasn't taken as a start. The search for starts, in HSE06 or r²SCAN, met a state well under its own lowest Pt_i(+3), at this charge or another, in which the host had rearranged further or another defect had formed. That state wasn't taken as a start.", "HSE06": 2.17, "DD-r²SCAN": 3.09, "HISS": 2.77, "r²SCAN": 1.4}], "agreement": {"margin": 0.03, "all methods": {"on_each_member's_sign": {"agree": 3, "disagree": 1}, "on_each_pair's_order": {"agree": 6, "disagree": 0}}, "DD-r²SCAN against HSE06": {"on_each_member's_sign": {"agree": 4, "disagree": 0}, "on_each_pair's_order": {"agree": 6, "disagree": 0}, "mean_difference": 0.913, "mean_absolute_difference_as_percent_of_the_mean_size": 49.0, "mean_absolute_difference_in_changes_between_members_as_percent_of_their_mean_size": 12.3}, "HISS against HSE06": {"on_each_member's_sign": {"agree": 4, "disagree": 0}, "on_each_pair's_order": {"agree": 6, "disagree": 0}, "mean_difference": 0.5, "mean_absolute_difference_as_percent_of_the_mean_size": 26.8, "mean_absolute_difference_in_changes_between_members_as_percent_of_their_mean_size": 14.4}, "r²SCAN against HSE06": {"on_each_member's_sign": {"agree": 3, "disagree": 1}, "on_each_pair's_order": {"agree": 6, "disagree": 0}, "mean_difference": -0.66, "mean_absolute_difference_as_percent_of_the_mean_size": 35.4, "mean_absolute_difference_in_changes_between_members_as_percent_of_their_mean_size": 12.4}}}, {"quantity": "the mean of the two charges' relaxation energies, in eV", "methods_and_checks": ["DFT, in supercells of 120 to 224 sites, with the screened hybrid HSE06, r²SCAN with 1/ε∞ of exact exchange (DD-r²SCAN), the middle-range hybrid HISS and plain r²SCAN. Each has its own band edges and its own curves, along the line between the two charges' minima. A small v is a vacancy. These missed their lab check: 20 in HSE06, mostly in GaN, were too large by 0.17 eV on average (53% of their mean), as an offset and not a factor, though changes within a host were good to 28%."], "members": [{"member": "Fe_i", "note": "Its own record has further notes.", "HSE06": 1.0, "DD-r²SCAN": 1.08, "HISS": 1.07, "r²SCAN": 0.91}, {"member": "Mo_i", "note": "Its own record has further notes.", "HSE06": 1.14, "DD-r²SCAN": 1.22, "HISS": 1.22, "r²SCAN": 1.08}, {"member": "Ta_i", "note": "Its own record has further notes.", "HSE06": 1.95, "DD-r²SCAN": 2.06, "HISS": 2.07, "r²SCAN": 1.88}, {"member": "Pt_i", "note": "Its own record has further notes.", "HSE06": 1.77, "DD-r²SCAN": 1.89, "HISS": 1.9, "r²SCAN": 1.65}], "agreement": {"margin": 0.03, "all methods": {"on_each_member's_sign": {"agree": 4, "disagree": 0}, "on_each_pair's_order": {"agree": 6, "disagree": 0}}, "DD-r²SCAN against HSE06": {"on_each_member's_sign": {"agree": 4, "disagree": 0}, "on_each_pair's_order": {"agree": 6, "disagree": 0}, "mean_difference": 0.0975, "mean_absolute_difference_as_percent_of_the_mean_size": 6.7, "mean_absolute_difference_in_changes_between_members_as_percent_of_their_mean_size": 4.3}, "HISS against HSE06": {"on_each_member's_sign": {"agree": 4, "disagree": 0}, "on_each_pair's_order": {"agree": 6, "disagree": 0}, "mean_absolute_difference_as_percent_of_the_mean_size": 6.8, "mean_absolute_difference_in_changes_between_members_as_percent_of_their_mean_size": 6.3}, "r²SCAN against HSE06": {"on_each_member's_sign": {"agree": 4, "disagree": 0}, "on_each_pair's_order": {"agree": 6, "disagree": 0}, "mean_difference": -0.085, "mean_absolute_difference_as_percent_of_the_mean_size": 5.8, "mean_absolute_difference_in_changes_between_members_as_percent_of_their_mean_size": 5.7}}}, {"quantity": "the classical barrier to capturing a hole, in eV, where the level is in the gap and the curves give one under 2.5", "methods_and_checks": ["DFT, in supercells of 120 to 224 sites, with the screened hybrid HSE06, r²SCAN with 1/ε∞ of exact exchange (DD-r²SCAN), the middle-range hybrid HISS and plain r²SCAN. Each has its own band edges and its own curves, along the line between the two charges' minima. A small v is a vacancy. These missed their lab check: half of 16 in HSE06 were 0.12 to 2.3 eV where the measured activation energy is under 0.09, so a high one doesn't show that the real capture is slow."], "members": [{"member": "Fe_i", "note": "Its own record has further notes.", "DD-r²SCAN": 0.0}, {"member": "Mo_i", "note": "Its own record has further notes. HSE06's, DD-r²SCAN's and HISS's rest on an extended curve.", "HSE06": 0.03, "r²SCAN": 0.03}, {"member": "Ta_i", "note": "Its own record has further notes."}, {"member": "Pt_i", "note": "Its own record has further notes.", "HSE06": 0.03, "r²SCAN": 0.01}]}]}